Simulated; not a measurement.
{"formula": "BaSr2OsO6(O2)", "space_group": "P2/m", "property": "refractive index and optical absorption", "method": {"name": "r²SCAN by independent particles, moved to HSE06's gap, without excitons, local fields, phonons or spin–orbit coupling", "program": "dft"}, "notes": ["Local fields, which are strong in an O–O pair, would lower the index most along its bond, and can halve the birefringence.", "The onsets share the error of HSE06's gap. In our tests on 13 compounds of Ru, Rh or Os without moments, to which it gave under 2.3 eV, HSE06's gap was always wider than the measured one, by 0.35 eV on average.", "Coordinates of k are in the reciprocal axes of the conventional cell."], "caution": "Some of these results are doubtful; see the notes after them.", "structure": {"cell": {"a": 4.464, "b": 5.429, "c": 7.19, "beta": 107.96}, "sites": [["Ba", "1a", 0, 0, 0], ["Sr", "2n", 0.3275, 0.5, 0.7082], ["Os", "1g", 0.5, 0, 0.5], ["O", "2m", 0.3917, 0, 0.733], ["O", "2n", 0.167, 0.5, 0.0079], ["O", "4o", 0.2093, 0.242, 0.392]], "relaxed_in": "r²SCAN", "starting_structure": "a calculated one from the Alexandria database"}, "values": {"refractive_index_at_long_wavelengths": 2.59, "electronic_permittivity": 6.69, "refractive_index_at_589_nm": 2.63, "refractive_index_at_589_nm_by_polarisation": {"nearly perpendicular to the ab plane": 2.5, "along b": 2.45, "at 3° from a": 2.97}, "birefringence_at_long_wavelengths": 0.109, "birefringence_at_589_nm": 0.516, "abbe_number": null, "onset_of_direct_absorption_at_1_per_μm_eV": 1.24, "onset_above_band_gap_eV": 0.07, "onset_of_direct_absorption_at_10_per_μm_eV": 1.57, "direct_absorption_at_589_nm_per_μm": 10, "efficiency_of_an_ideal_solar_cell_0.5_μm_thick_by_direct_absorption_percent": 30.2}, "ground_state": {"method": "r²SCAN", "program": "dft", "energy_above_hull_meV_per_atom": 9, "magnetic_order": "none"}, "notes_on_the_results": {"notes": ["The shift to HSE06's gap, of 0.79 eV, is probably set by d or f levels. It would then be false for the other transitions, and this spectrum far from the real one.", "Every transition is moved up by 0.79 eV, which makes the least direct gap 1.22 eV, as in HSE06. The band gap in HSE06 is 1.16 eV, and without phonons nothing is absorbed between the two.", "The transition across r²SCAN's least direct gap, at the zone-boundary point k = (0.5, 0.5, −0.5), is weak: its Kane energy 2|p|²/m is 0.10 eV, as a mean over polarisations. The first transition at that point whose mean Kane energy is 1 eV or more lies 1.84 eV higher.", "Some polarisation reaches 1 per μm at 1.22 eV, and at 1.42 eV all of them do, a spread of 0.20 eV. The first polarisation lies at 40° from c and the last along b, 90° apart.", "Up to 8 eV, the mean ε₂, smoothed by 0.1 eV, has peaks of 3.7 at 1.7 eV, 7.1 at 3.2 eV and 2.7 at 5.2 eV.", "Light of 589 nm lies above the direct gap, so the index there is the real part of a complex one, which we haven't tested and which can change fast with the wavelength. The mean index rises by 0.3904 from 656 to 486 nm, for an Abbe number of 4.2, which doesn't count, since the crystal absorbs at or near those wavelengths.", "Sunlight (AM1.5G) offers 41.8 mA/cm² above the band gap of 1.16 eV, of which a film 500 nm thick on a mirror, with no reflection at its front, absorbs 37.8 by direct transitions. With only the radiative loss of a perfect absorber with that gap, a film's efficiency would be 30.2%. That is as uncertain as the absorption near the edge.", "The shift exceeds the gap that it corrects, so the strength of the absorption near the edge is uncertain. If p, d or f levels of Os form a band edge, spin–orbit coupling mixes them, which can brighten a weak or forbidden transition, though not one that parity forbids, and can shrink the spread between polarisations.", "Spin–orbit coupling, which is left out, narrows the least direct gap by 0.08 eV, and may move the onsets by as much.", "The remaining notes are on the crystal's structure and ground state.", "In r²SCAN, a gap as narrow as this crystal's is often half the real one, or less."], "on_the_method": {"known_error": "In our test on pyrite, in which so large a shift was set by d levels, this method put the edge of absorption over 1 eV too high."}}, "run_times": {"this_property": ["HSE06 single point with band energies (12 atoms, 96 k-points, bands at 5 k-points): 30 s on 16 vCPUs (Intel Xeon).", "r²SCAN single point with independent-particle optics (12 atoms, 200 k-points, 100-point k-mesh for the optics, 104 bands, k·p interpolation between the k-points): 1.9 min on 4 vCPUs (Intel Xeon).", "r²SCAN single point with independent-particle optics (12 atoms, 200 k-points, 1 k-point for the optics, 35 empty bands): 44 s on 4 vCPUs (Intel Xeon).", "Together these used 19 vCPU-minutes."]}}